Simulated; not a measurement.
{"material": "amorphous SiO₂/largely crystalline HfO₂ with an oxide layer of 75% Ge and 25% In", "family": "dipole layers between amorphous silica and largely crystalline hafnia", "design": {"dopant": "In", "codopant": "Ge", "share": 75}, "added_cations_1e14_per_cm2": {"Ge": 5.44, "In": 1.81}, "method": "Learned potentials made this structure. NEP89 quenched the two films, and PET-MAD relaxed them, and then, with every mass set to 25 u, melted the middle of the stack at 5000 K, held it at 3200 K for 4.5 ps, cooled it to 1400 K in 9 ps and then to 100 K, and relaxed it. r²SCAN at 500 eV (PAW, Γ point, dipole correction) then relaxed it for up to 12 steps, towards 0.12 eV/Å. Atoms tagged 0 stayed where the potentials put them, and those tagged 2 moved as one body. The undoped stacks' and crystalline oxides' values were calculated beforehand in the DFT code, with the same PAW files. A threshold shift is the vacuum step of a blank, which is the same stack with a layer of HfO₂, less this stack's.", "check_against_measurements": "This method missed its check: for six elements, differences between mean shifts were 0.32 V off, where 0.25 was allowed and predicting no change gives 0.44. That supports a large change's direction, and not its size. The other quantities are unchecked. No measured shift was compared for Ge. No measured shift was compared for In.", "limits": "There is no silicon channel, gate metal or fixed charge, and the layer was put at the interface by hand. The potentials have no explicit long-range electrostatics. PET-MAD's energies favour large dipoles more than r²SCAN's do, so it probably exaggerates differences between layers. The slab's free faces can set its gap. The melt's height is fixed by an assumed volume for each oxide, which the added thickness mostly repeats.", "note": "This is one small glass. Its step scatters from glass to glass by 0.6 to 1.2 V, depending on the layer, so only the mean of many is a prediction. A state's shares are as the DFT code divides it among the atoms, and another division would give other shares.", "zero_of_the_shifts": "The blank only adds HfO₂ to HfO₂, which should shift nothing, yet its vacuum step lies 0.26 ± 0.05 V from that of the stack with no layer, for an unknown cause. So the zero of these shifts is unsure by about that much, and those from the blank were mostly more negative than the measured ones. This layer's mean shift is negative from the blank and positive from the stack with no layer, so the calculation doesn't show which way it moves a threshold.", "threshold_shift_of_all_cells_V": {"mean": -0.107, "standard_error": 0.071, "cells": 124, "mean_from_the_stack_with_no_layer": 0.168}, "r2SCAN": {"vacuum_step_hafnia_less_silica_eV": -1.025, "slab_gap_eV": 2.886, "highest_filled_state_shares": {"O": 0.95, "Si": 0.0, "Hf": 0.05, "Ge": 0.0, "In": 0.0}, "lowest_empty_state_shares": {"O": 0.57, "Si": 0.03, "Hf": 0.07, "Ge": 0.25, "In": 0.09}, "threshold_shift_V": -0.345, "largest_force_left_eV_per_angstrom": 0.106, "dopants": {"Ge": {"effective_coordination_number": 3.98, "oxygen_bond_angstrom": 1.766, "share_of_its_oxygens_on_Si": 0.35, "share_of_its_oxygens_on_Hf": 0.57}, "In": {"effective_coordination_number": 4.4, "oxygen_bond_angstrom": 2.103, "share_of_its_oxygens_on_Si": 0.4, "share_of_its_oxygens_on_Hf": 0.6}}, "Si_O_Si_bridges": 39, "oxygens_on_one_Si": 18, "O_O_bonds": 0}, "structure_from_the_learned_potentials": {"cell_angstrom": [10.5, 10.5, 29.0], "elements": "O O Si O O O O Si Si O O Si O O O Si O O Si Si Si O O Si O O O Si O O Si Si O O O O O Si Si O O O Si Si O O Si O O Si O O O O O O O O O Si O Si Si O O O O Si Si O O Si Hf O O O Hf Hf O O O Hf O Hf O Hf Hf O O Hf Hf O O O O Hf O O O O Hf Hf O Hf Hf O O O O O O O O O Hf Hf Hf Hf O O O O O Hf O O Hf O O O O Hf O O O Hf Hf O O O Hf O O O O O O O Ge Ge Ge O Ge O O O Ge In O O O O In Ge O O O", "tags": "10001011101011000110110111110011001110110101000100010101111001010000100011221212111121222222212221121212211211221112122212211111111212221122122111111111111111111111111", "positions_angstrom": [[9.51, 3.175, 9.561], [0.514, 7.755, 8.135], [7.578, 5.099, 6.174], [5.448, 2.96, 7.528], [9.904, 9.253, 11.978], [6.96, 9.418, 5.957], [5.013, 7.917, 17.888], [9.292, 4.594, 10.296], [2.501, 0.654, 9.46], [1.35, 4.02, 5.59], [2.682, 0.328, 11.009], [0.034, 3.964, 6.574], [1.213, 1.639, 9.445], [1.295, 0.28, 13.203], [3.249, 5.728, 5.82], [6.077, 6.374, 8.428], [7.47, 6.648, 5.6], [9.596, 5.981, 9.51], [10.156, 1.732, 9.89], [3.808, 7.034, 6.584], [3.987, 4.122, 11.339], [4.73, 2.988, 12.247], [5.039, 7.69, 5.755], [8.365, 8.785, 11.749], [10.343, 4.515, 11.519], [6.477, 1.588, 10.592], [5.054, 9.84, 10.3], [3.878, 7.152, 12.532], [6.71, 7.757, 7.861], [0.316, 5.029, 7.765], [6.43, 0.102, 9.915], [10.371, 0.192, 12.592], [4.504, 6.445, 7.958], [2.979, 3.756, 7.661], [5.229, 8.169, 12.469], [6.445, 0.747, 13.423], [7.778, 4.69, 10.787], [4.164, 3.02, 8.485], [7.139, 6.098, 11.242], [1.479, 5.78, 12.911], [4.05, 3.232, 5.337], [1.58, 5.972, 10.036], [5.555, 2.891, 5.922], [1.946, 1.623, 17.586], [9.461, 0.794, 8.768], [3.743, 1.508, 8.893], [9.966, 0.881, 7.238], [8.246, 7.277, 11.291], [0.534, 10.145, 6.926], [2.902, 4.169, 6.07], [2.411, 9.718, 8.665], [6.092, 6.412, 10.043], [6.595, 4.036, 5.41], [4.12, 5.66, 11.905], [0.008, 2.388, 6.962], [7.612, 9.759, 10.715], [2.95, 8.102, 11.573], [2.681, 3.379, 14.506], [4.422, 9.538, 15.754], [0.559, 6.25, 8.776], [9.084, 4.483, 6.008], [4.406, 0.412, 16.617], [1.488, 8.949, 7.58], [4.494, 3.923, 9.808], [8.576, 0.774, 6.428], [6.12, 1.372, 5.747], [6.996, 5.216, 7.709], [7.029, 0.372, 6.683], [1.341, 5.106, 11.442], [2.605, 8.134, 6.694], [6.599, 0.377, 8.307], [6.583, 7.89, 6.236], [1.37, 4.84, 14.659], [5.452, 5.621, 19.638], [6.629, 5.624, 23.655], [1.71, 0.376, 21.849], [5.7, 9.342, 14.06], [2.821, 9.123, 22.131], [2.108, 7.885, 16.842], [9.487, 3.874, 21.65], [9.966, 8.44, 15.727], [4.074, 7.292, 19.607], [7.787, 7.434, 17.997], [4.122, 3.697, 19.481], [4.187, 2.126, 23.619], [4.144, 3.888, 16.067], [0.235, 0.372, 23.236], [4.24, 0.377, 21.655], [9.436, 2.126, 23.61], [2.824, 2.126, 22.14], [8.071, 5.623, 22.127], [9.434, 5.628, 23.606], [6.631, 9.119, 23.655], [1.53, 1.288, 16.088], [1.378, 2.124, 23.663], [5.486, 0.37, 23.24], [4.238, 3.873, 21.656], [10.496, 7.569, 18.593], [5.424, 4.342, 14.618], [6.956, 3.871, 21.848], [6.625, 5.708, 18.124], [5.484, 7.371, 23.233], [5.898, 9.48, 19.761], [5.485, 3.872, 23.241], [8.073, 2.123, 22.133], [8.188, 5.926, 19.97], [7.993, 4.206, 18.046], [1.707, 3.874, 21.85], [9.38, 0.274, 14.025], [8.58, 9.096, 19.881], [9.485, 7.372, 21.644], [6.957, 0.372, 21.846], [2.799, 5.441, 15.97], [10.244, 3.654, 14.863], [9.573, 0.562, 19.523], [0.232, 3.874, 23.238], [6.899, 9.263, 18.114], [2.821, 5.625, 22.133], [1.377, 5.626, 23.657], [9.489, 0.377, 21.648], [4.354, 1.686, 15.643], [4.235, 7.371, 21.649], [6.63, 2.12, 23.659], [3.916, 7.25, 16.067], [8.397, 2.075, 19.907], [3.105, 2.05, 20.075], [4.419, 0.368, 19.65], [5.629, 2.086, 19.735], [5.423, 3.52, 17.778], [5.854, 7.405, 14.991], [2.775, 3.076, 17.736], [0.232, 7.373, 23.23], [3.24, 0.484, 17.817], [1.704, 7.374, 21.838], [4.187, 9.122, 23.606], [8.071, 9.122, 22.125], [7.098, 2.279, 18.287], [7.285, 9.672, 15.721], [6.955, 7.373, 21.838], [1.379, 9.12, 23.655], [9.036, 4.356, 16.248], [9.436, 9.124, 23.601], [4.186, 5.626, 23.611], [3.196, 9.103, 20.006], [8.197, 0.383, 18.074], [5.697, 0.498, 17.612], [9.956, 1.292, 11.458], [7.989, 2.532, 16.293], [0.445, 7.436, 16.885], [6.272, 2.149, 12.227], [6.358, 5.787, 14.441], [6.643, 5.896, 12.744], [3.825, 9.645, 11.581], [3.456, 7.198, 14.089], [7.596, 3.043, 12.899], [7.802, 8.76, 13.359], [9.028, 7.371, 19.556], [2.628, 1.304, 14.276], [0.11, 5.791, 16.3], [5.08, 5.698, 16.782], [4.051, 10.344, 13.224], [2.385, 3.851, 11.376], [8.011, 1.822, 14.444], [8.737, 9.266, 14.852], [2.996, 5.602, 19.884], [7.789, 5.567, 15.445], [0.71, 1.262, 18.616]]}, "structure_after_r2SCAN": {"cell_angstrom": [10.5, 10.5, 29.0], "elements": "O O Si O O O O Si Si O O Si O O O Si O O Si Si Si O O Si O O O Si O O Si Si O O O O O Si Si O O O Si Si O O Si O O Si O O O O O O O O O Si O Si Si O O O O Si Si O O Si Hf O O O Hf Hf O O O Hf O Hf O Hf Hf O O Hf Hf O O O O Hf O O O O Hf Hf O Hf Hf O O O O O O O O O Hf Hf Hf Hf O O O O O Hf O O Hf O O O O Hf O O O Hf Hf O O O Hf O O O O O O O Ge Ge Ge O Ge O O O Ge In O O O O In Ge O O O", "tags": "10001011101011000110110111110011001110110101000100010101111001010000100011221212111121222222212221121212211211221112122212211111111212221122122111111111111111111111111", "positions_angstrom": [[9.511, 3.173, 9.557], [0.514, 7.755, 8.135], [7.578, 5.099, 6.174], [5.448, 2.96, 7.528], [9.982, 9.257, 11.868], [6.96, 9.418, 5.957], [5.145, 8.041, 17.671], [9.312, 4.594, 10.288], [2.495, 0.664, 9.428], [1.35, 4.02, 5.59], [2.688, 0.341, 10.971], [0.034, 3.964, 6.574], [1.222, 1.659, 9.391], [1.404, 0.174, 13.154], [3.249, 5.728, 5.82], [6.077, 6.374, 8.428], [7.47, 6.648, 5.6], [9.622, 5.986, 9.516], [10.178, 1.742, 9.868], [3.808, 7.034, 6.584], [4.04, 4.128, 11.338], [4.735, 2.974, 12.256], [5.039, 7.69, 5.755], [8.424, 8.833, 11.675], [10.395, 4.515, 11.49], [6.417, 1.599, 10.599], [5.082, 9.818, 10.188], [3.992, 7.206, 12.413], [6.71, 7.757, 7.861], [0.316, 5.029, 7.765], [6.443, 0.135, 9.902], [10.485, 0.158, 12.522], [4.504, 6.445, 7.958], [2.979, 3.756, 7.661], [5.342, 8.207, 12.372], [6.622, 0.829, 13.45], [7.797, 4.741, 10.731], [4.164, 3.02, 8.485], [7.194, 6.159, 11.192], [1.506, 5.876, 12.816], [4.05, 3.232, 5.337], [1.625, 5.982, 9.986], [5.555, 2.891, 5.922], [1.994, 1.743, 17.368], [9.461, 0.794, 8.768], [3.743, 1.508, 8.893], [9.966, 0.881, 7.238], [8.284, 7.351, 11.153], [0.534, 10.145, 6.926], [2.902, 4.169, 6.07], [2.411, 9.718, 8.665], [6.088, 6.43, 10.04], [6.595, 4.036, 5.41], [4.225, 5.668, 11.89], [0.008, 2.388, 6.962], [7.651, 9.846, 10.704], [3.063, 8.11, 11.42], [2.643, 3.439, 14.318], [4.466, 9.665, 15.587], [0.559, 6.25, 8.776], [9.084, 4.483, 6.008], [4.468, 0.544, 16.438], [1.488, 8.949, 7.58], [4.522, 3.918, 9.8], [8.576, 0.774, 6.428], [6.12, 1.372, 5.747], [6.996, 5.216, 7.709], [7.029, 0.372, 6.683], [1.385, 5.136, 11.382], [2.605, 8.134, 6.694], [6.599, 0.377, 8.307], [6.583, 7.89, 6.236], [1.33, 4.866, 14.501], [5.584, 5.792, 19.442], [6.766, 5.786, 23.448], [1.846, 0.538, 21.642], [5.8, 9.431, 13.95], [2.958, 9.284, 21.924], [2.149, 7.992, 16.704], [9.623, 4.036, 21.443], [10.067, 8.521, 15.558], [4.21, 7.458, 19.409], [7.882, 7.55, 17.834], [4.227, 3.863, 19.3], [4.323, 2.288, 23.412], [4.115, 3.998, 15.91], [0.371, 0.534, 23.029], [4.376, 0.538, 21.448], [9.572, 2.287, 23.403], [2.96, 2.287, 21.932], [8.207, 5.785, 21.92], [9.57, 5.79, 23.399], [6.767, 9.28, 23.448], [1.571, 1.394, 15.873], [1.514, 2.286, 23.456], [5.622, 0.532, 23.033], [4.374, 4.035, 21.448], [10.59, 7.668, 18.431], [5.415, 4.472, 14.482], [7.093, 4.033, 21.641], [6.659, 5.861, 17.867], [5.621, 7.532, 23.026], [5.961, 9.584, 19.569], [5.621, 4.034, 23.034], [8.209, 2.284, 21.925], [8.332, 6.04, 19.791], [8.016, 4.317, 17.956], [1.844, 4.036, 21.642], [9.479, 0.318, 13.919], [8.68, 9.234, 19.681], [9.621, 7.534, 21.436], [7.094, 0.534, 21.638], [2.755, 5.548, 15.714], [10.106, 3.695, 14.684], [9.653, 0.693, 19.323], [0.369, 4.035, 23.031], [6.982, 9.369, 17.922], [2.957, 5.787, 21.926], [1.513, 5.788, 23.45], [9.625, 0.539, 21.441], [4.392, 1.813, 15.46], [4.372, 7.533, 21.442], [6.766, 2.282, 23.452], [3.913, 7.369, 15.898], [8.506, 2.212, 19.701], [3.215, 2.216, 19.857], [4.508, 0.51, 19.449], [5.73, 2.223, 19.557], [5.471, 3.64, 17.573], [5.89, 7.492, 14.909], [2.78, 3.212, 17.506], [0.368, 7.535, 23.023], [3.293, 0.626, 17.62], [1.84, 7.536, 21.631], [4.324, 9.283, 23.398], [8.207, 9.284, 21.918], [7.162, 2.383, 18.108], [7.339, 9.674, 15.653], [7.091, 7.534, 21.631], [1.515, 9.282, 23.448], [9.061, 4.455, 16.24], [9.573, 9.286, 23.393], [4.322, 5.788, 23.403], [3.293, 9.26, 19.797], [8.266, 0.507, 17.892], [5.752, 0.621, 17.435], [10.055, 1.318, 11.448], [8.072, 2.634, 16.145], [0.499, 7.514, 16.732], [6.297, 2.143, 12.256], [6.389, 5.883, 14.381], [6.861, 5.993, 12.74], [3.883, 9.673, 11.47], [3.506, 7.344, 13.94], [7.617, 3.155, 12.727], [7.89, 8.808, 13.281], [9.126, 7.501, 19.399], [2.724, 1.362, 14.083], [0.125, 5.868, 16.143], [4.942, 5.797, 16.69], [4.199, 10.436, 13.056], [2.431, 3.888, 11.361], [8.469, 2.148, 14.218], [8.789, 9.359, 14.769], [3.127, 5.761, 19.679], [7.695, 5.638, 15.566], [0.776, 1.392, 18.407]]}, "run_times": ["melt and quench of 2 cells with the learned potential PET-MAD, 64 runs (167 atoms): 2,345 to 8,513 s each on 4 vCPUs (AMD EPYC, Intel Xeon).", "r²SCAN relaxation, 126 runs (167 atoms): 116 to 744 s each on 16 vCPUs (AMD EPYC, Intel Xeon).", "HSE06 single point, 4 runs (167 atoms): 436 to 985 s each on 16 vCPUs (AMD EPYC, Intel Xeon).", "r²SCAN relaxation (167 atoms): 988 s on 16 vCPUs (Intel Xeon)."]}